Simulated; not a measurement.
{"formula": "ReH6Cl12", "space_group": "P-1", "property": "relaxed structure and formation energy", "method": {"name": "r²SCAN+rVV10", "program": "dft", "known_error": "On molecular and organic crystals with hydrogen in our tests, none with a Hubbard U, it put 14 formation energies 0.1 eV per atom below their measured enthalpies, and made volumes 5% too small, on average. Its competing phases and elements may have used any of our builds. Put on one zero, their energies agreed within 0.13 meV per atom in nine of ten, but about one magnetic run in fifty ended in another state."}, "notes": ["The values with spin–orbit coupling rest on a further run, with no atom moved and the spins started along c. All the others leave it out.", "The hull is built from a list of measured and predicted phases of these elements, in the same method. Most of those were relaxed by a learned potential and then loosely by DFT, which in a few left the potential's cell as it was.", "In our tests the cohesive energies of 22 transition metals missed by 0.4 eV per atom on average, and a compound carries its elements' errors in proportion.", "The formation energy leaves out zero-point energy, which matters with so much hydrogen.", "The cohesive energy is relative to free atoms, and not to free molecules.", "A label such as H1 counts that element's sites, in the structure's order.", "The formation energy is relative to hcp Re, H₂ molecules and Cl₂ molecules.", "Without a U, the gap in r²SCAN+rVV10 of a compound with moments on an open d shell can be several times too narrow.", "The magnetic orders were compared without spin–orbit coupling, which is strong on Re, and can change which is lowest.", "r²SCAN+rVV10 can choose the wrong magnetic order, or give one to a crystal that really has none."], "caution": "Some of these results are doubtful; see the notes after them.", "values": {"formation_energy_eV_per_atom": -0.676, "energy_above_hull_meV_per_atom": 21, "cohesive_energy_eV_per_atom": 2.66, "band_gap_eV": 0.16, "gap_is_direct": false, "least_direct_gap_eV": 0.21, "density_g_per_cm3": 2.6, "volume_Å3_per_atom": 20.8, "magnetic_order": "ferromagnetic", "kind_of_order_is_decided_in_this_method": false, "net_moment_μB_per_formula_unit": 1.0, "formation_energy_with_spin_orbit_eV_per_atom": -0.675, "band_gap_with_spin_orbit_eV": 0.17, "dimensions_of_bonding": 0, "is_polar": false, "nearest_neighbours_Å": {"H–Cl": 1.3, "Re–Cl": 2.28}, "neighbours": {"Re": "6 Cl (4 at 2.28 and 2 at 2.29 Å) [ReCl₆ octahedron]", "H1 and H3": "1 Cl at 1.30 to 1.31 Å, facing 1 Cl at 2.20 to 2.22 Å (Cl–H···Cl 172 to 174°)", "H2": "1 Cl at 1.30 Å, facing 1 Cl at 2.25 Å (Cl–H···Cl 161°)", "Cl1, Cl2 and Cl5": "1 Re at 2.28 to 2.29 Å", "Cl3, Cl4 and Cl6": "1 H at 1.30 to 1.31 Å"}, "lowest_mixture_of_other_formulas": [{"formula": "HCl", "space_group": "Cmc2_1", "share_of_atoms": 0.632, "formation_energy_eV_per_atom": -0.632, "structure_is_from": "the Materials Project"}, {"formula": "ReCl6", "space_group": "R-3", "share_of_atoms": 0.368, "formation_energy_eV_per_atom": -0.808, "structure_is_from": "the Materials Project"}], "energy_above_that_mixture_meV_per_atom": 21}, "structure": {"cell": {"a": 6.17, "b": 7.478, "c": 8.993, "alpha": 105.18, "beta": 97.29, "gamma": 93.75}, "sites": [["Re", "1a", 0, 0, 0], ["H", "2i", 0.0631, 0.7926, 0.4918], ["H", "2i", 0.2947, 0.6876, 0.2658], ["H", "2i", 0.3702, 0.4075, 0.6369], ["Cl", "2i", 0.1124, 0.7431, 0.8411], ["Cl", "2i", 0.1272, 0.179, 0.8521], ["Cl", "2i", 0.2374, 0.3861, 0.5069], ["Cl", "2i", 0.2515, 0.8845, 0.4945], ["Cl", "2i", 0.3349, 0.0566, 0.1526], ["Cl", "2i", 0.3708, 0.5595, 0.163]], "relaxed_in": "r²SCAN+rVV10", "before_relaxation": {"source": "a calculated one from the Alexandria database", "space_group": "R-3", "cell": {"a": 17.928, "c": 5.865}, "sites": [["Re", "3a", 0, 0, 0], ["H", "18f", 0.0266, 0.2982, 0.6901], ["Cl", "18f", 0.0062, 0.577, 0.7713], ["Cl", "18f", 0.0129, 0.1103, 0.2273]]}}, "notes_on_the_results": {"notes": ["DFT reaches this structure both by itself and after a learned potential has taken the relaxation's first steps. No distortion of lower symmetry was looked for, except any that an order of spins or orbitals brings, so the crystal may be unstable against one.", "The crystal's relaxation began in space group R-3 with 19 atoms in the primitive cell, and didn't keep that symmetry.", "The strongest bonds, judged by their lengths, form separate ReCl₆ and HCl groups, and the shortest contact between those is H–Cl at 2.20 Å. That joins two of one kind of part, and not parts of different kinds. Between atoms other than H it is Cl–Cl at 3.40 Å.", "No other structure of this formula was found to lie lower.", "The magnetic order is undecided, since the lowest states are too close to rank with confidence.", "The starting structure's symmetry leaves electrons in a partly filled degenerate level, so strains that split it were tried too, and led to this state.", "The band gap is indirect, from a point near k = (0.25, −0.25, 0) to the zone-boundary point k = (0, 0.5, −0.5). Both edges of the gap belong to the majority spin. The least direct gap within one spin lies at a point near k = (0.2, −0.48, 0.05). Here k is in the reciprocal axes of the conventional cell.", "Spin–orbit coupling changes the gap by at most a third, and on average narrows the direct gaps by under a third of the least one, so the bands are taken not to be inverted by it."]}, "run_times": {"relaxation_and_ground_state": ["The learned potential PET-MAD, first guess at the structure, which DFT may not use (19 atoms): 15 s on 4 vCPUs (AMD EPYC).", "r²SCAN+rVV10 single point, 20 runs (spin-polarised): from 4 s (19 atoms, 56 k-points, light settings) to 49 s (38 atoms, 60 k-points) on 16 vCPUs, summing to 7.8 min.", "r²SCAN+rVV10 single point, 2 runs (19 atoms): 17 s (56 k-points, light settings) and 21 s (16 k-points, spin-polarised) on 4 vCPUs (Intel Xeon).", "r²SCAN+rVV10 relaxation, 12 runs (spin-polarised): from 11 s (19 atoms, 54 k-points, 2 steps) to 2.5 min (38 atoms, 48 k-points, 14 steps) on 16 vCPUs, summing to 11 min.", "r²SCAN+rVV10 single point (38 atoms, 3×3×3 k-mesh, spin-polarised, light settings): 35 s on 16 vCPUs (Intel Xeon).", "r²SCAN+rVV10 single point with band energies, 4 runs (19 atoms, spin-polarised): from 15 s (36 k-points, bands at 20 k-points) to 48 s (120 k-points, bands at 217 k-points) on 16 vCPUs (Intel Xeon), summing to 2.5 min.", "r²SCAN+rVV10+SOC single point with band energies, 2 runs (19 atoms, 36 k-points): 35 s (with a search for the band edges over many further k-points) and 36 s (bands at 20 k-points) on 16 vCPUs (Intel Xeon).", "Together these used 6.3 vCPU-hours."]}}